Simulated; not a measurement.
{"material": "amorphous Hf₀.₇Ga₀.₃O₁.₅₉N₀.₁₈ on GaN", "family": "amorphous insulators on GaN and silicon carbide", "design": {"channel": "GaN", "host": "Hf", "guest": "Ga", "share": 0.3, "nitrogen": 0.1}, "what": "one periodic stack of amorphous Hf₀.₇Ga₀.₃O₁.₅₉N₀.₁₈ and GaN(0001), with two interfaces", "formula": "Ga132Hf28H18N128O71", "method": "Quenched from the melt with the learned potential PET-MAD, and partly relaxed in r²SCAN with the channel's inner planes held. The barriers use this stack's line-up, HSE06 edges for the channel, and dielectric-dependent PBE0 edges for the vibrating glass. The channel is two mirrored halves, whose backs are capped with hydrogen and face each other across a gap.", "check_against_measurements": {"summary": "Barriers for holes were compared with 18 photoemission values from three groups, mostly of simple oxides on GaN. A change of insulator within one group's values was 0.63 eV off, against 1.03 eV for predicting no change, but among the metal oxides alone it was hardly better than predicting no change. Barriers for electrons failed the same check (1.6 eV off, no better than no change), and oxynitrides, the interface's own dipole and the other properties are unchecked.", "properties": {"barrier for holes": {"bar": "missed, with an error in a change of 0.63 eV, where 0.5 was allowed and predicting no change gives 1.03", "least_change_taken_as_resolved": "0.65 eV"}}, "failed": {"barrier for electrons": "an error in a change of 1.63 eV, against a bar of 0.50 and 1.60 for predicting no change"}}, "known_limit": "Against 12 measured cases on GaN and SiC, ten of this method's conduction edges were within about 0.8 eV, as often high as low. MgO's was about 3 eV too low, and that of an oxide of Al and Ti 1.5 eV too high. So a change in the barrier for electrons between insulators was no better than predicting none.", "caveats": ["By our own rule, a cell is partly crystallised if its cations' strongest Bragg peak is over half a perfect crystal's. Glassy ones have 0.15 to 0.4 of it, and some lie between.", "The hybrid's gaps of these glasses can miss those of real films by about 2 eV either way. Silica's is 9.9 eV against a measured 8.9 (Afanas'ev and Stesmans, 2000), and MgO's barriers on GaN are 2.3 eV for holes and 0.1 for electrons, against a measured 1.2 and 2.8 (Supardan and colleagues, 2019)."], "against_photoemission": "This very pair wasn't compared. In the check's HfO₂ on GaN, the barrier for holes is 0.31 eV above the median of 2 series of measurements (whose values span 1.3 eV). Nitrogen moves the valence edge, and this design may miss by another amount.", "quench_ps": 14.1, "partly_crystallised": false, "strongest_bragg_peak_of_the_cations": 0.29, "barriers_ev": {"electrons": 1.593, "holes": 0.407}, "r2scan_gap_at_one_k_point_ev": 2.139, "largest_force_left_ev_angstrom": 0.054, "structure_from_learned_potential": {"lattice_angstrom": [[9.567, 5.524, 0.0], [-9.567, 5.524, 0.0], [0.0, 0.0, 44.603]], "sites_fractional": [["Ga", 0.9966, 0.4936, 0.6277], ["Ga", 0.168, 0.8324, 0.6282], ["Ga", 0.0008, 0.9987, 0.6279], ["Ga", 0.1656, 0.3343, 0.6305], ["Ga", 0.3339, 0.6635, 0.6289], ["Ga", 0.3323, 0.1652, 0.6302], ["Ga", 0.4946, 0.4961, 0.6287], ["Ga", 0.6673, 0.8361, 0.6278], ["Ga", 0.4967, 0.0006, 0.6308], ["Ga", 0.6636, 0.3303, 0.63], ["Ga", 0.8293, 0.6628, 0.6257], ["Ga", 0.8349, 0.1636, 0.6287], ["N", 0.1648, 0.6627, 0.6152], ["N", 0.3328, 0.9994, 0.6142], ["N", 0.1668, 0.1684, 0.6156], ["N", 0.3303, 0.4972, 0.6144], ["N", 0.4992, 0.8352, 0.6155], ["N", 0.5002, 0.333, 0.6151], ["N", 0.6619, 0.6657, 0.6142], ["N", 0.8342, 0.9986, 0.6138], ["N", 0.6664, 0.1644, 0.6163], ["N", 0.8302, 0.495, 0.614], ["N", 0.9995, 0.8302, 0.6144], ["N", 0.9996, 0.3296, 0.6141], ["Ga", 0.1663, 0.6661, 0.571], ["Ga", 0.3339, 0.0004, 0.5709], ["Ga", 0.1673, 0.1677, 0.5714], ["Ga", 0.3326, 0.4993, 0.5708], ["Ga", 0.4998, 0.8342, 0.5712], ["Ga", 0.5002, 0.3332, 0.5712], ["Ga", 0.6653, 0.6665, 0.5705], ["Ga", 0.8337, 0.0, 0.5704], ["Ga", 0.6665, 0.1662, 0.5715], ["Ga", 0.8327, 0.4984, 0.5704], ["Ga", 0.0005, 0.8333, 0.5705], ["Ga", 0.0004, 0.3325, 0.5707], ["N", 0.0, 0.5, 0.5565], ["N", 0.1667, 0.8333, 0.5565], ["N", 0.0, 0.0, 0.5565], ["N", 0.1667, 0.3333, 0.5565], ["N", 0.3333, 0.6667, 0.5565], ["N", 0.3333, 0.1667, 0.5565], ["N", 0.5, 0.5, 0.5565], ["N", 0.6667, 0.8333, 0.5565], ["N", 0.5, 0.0, 0.5565], ["N", 0.6667, 0.3333, 0.5565], ["N", 0.8333, 0.6667, 0.5565], ["N", 0.8333, 0.1667, 0.5565], ["Ga", 0.0, 0.5, 0.5126], ["Ga", 0.1667, 0.8333, 0.5126], ["Ga", 0.0, 0.0, 0.5126], ["Ga", 0.1667, 0.3333, 0.5126], ["Ga", 0.3333, 0.6667, 0.5126], ["Ga", 0.3333, 0.1667, 0.5126], ["Ga", 0.5, 0.5, 0.5126], ["Ga", 0.6667, 0.8333, 0.5126], ["Ga", 0.5, 0.0, 0.5126], ["Ga", 0.6667, 0.3333, 0.5126], ["Ga", 0.8333, 0.6667, 0.5126], ["Ga", 0.8333, 0.1667, 0.5126], ["N", 0.1667, 0.6667, 0.4982], ["N", 0.3333, 1.0, 0.4982], ["N", 0.1667, 0.1667, 0.4982], ["N", 0.3333, 0.5, 0.4982], ["N", 0.5, 0.8333, 0.4982], ["N", 0.5, 0.3333, 0.4982], ["N", 0.6667, 0.6667, 0.4982], ["N", 0.8333, 1.0, 0.4982], ["N", 0.6667, 0.1667, 0.4982], ["N", 0.8333, 0.5, 0.4982], ["N", 0.0, 0.8333, 0.4982], ["N", 1.0, 0.3333, 0.4982], ["Ga", 0.1667, 0.6667, 0.4544], ["Ga", 0.3333, 1.0, 0.4544], ["Ga", 0.1667, 0.1667, 0.4544], ["Ga", 0.3333, 0.5, 0.4544], ["Ga", 0.5, 0.8333, 0.4544], ["Ga", 0.5, 0.3333, 0.4544], ["Ga", 0.6667, 0.6667, 0.4544], ["Ga", 0.8333, 1.0, 0.4544], ["Ga", 0.6667, 0.1667, 0.4544], ["Ga", 0.8333, 0.5, 0.4544], ["Ga", 0.0, 0.8333, 0.4544], ["Ga", 1.0, 0.3333, 0.4544], ["N", 0.0, 0.5, 0.44], ["N", 0.1667, 0.8333, 0.44], ["N", 0.0, 0.0, 0.44], ["N", 0.1667, 0.3333, 0.44], ["N", 0.3333, 0.6667, 0.44], ["N", 0.3333, 0.1667, 0.44], ["N", 0.5, 0.5, 0.44], ["N", 0.6667, 0.8333, 0.44], ["N", 0.5, 0.0, 0.44], ["N", 0.6667, 0.3333, 0.44], ["N", 0.8333, 0.6667, 0.44], ["N", 0.8333, 0.1667, 0.44], ["Ga", 0.0, 0.5, 0.3961], ["Ga", 0.1667, 0.8333, 0.3961], ["Ga", 0.0, 0.0, 0.3961], ["Ga", 0.1667, 0.3333, 0.3961], ["Ga", 0.3333, 0.6667, 0.3961], ["Ga", 0.3333, 0.1667, 0.3961], ["Ga", 0.5, 0.5, 0.3961], ["Ga", 0.6667, 0.8333, 0.3961], ["Ga", 0.5, 0.0, 0.3961], ["Ga", 0.6667, 0.3333, 0.3961], ["Ga", 0.8333, 0.6667, 0.3961], ["Ga", 0.8333, 0.1667, 0.3961], ["N", 0.1667, 0.6667, 0.3818], ["N", 0.3333, 1.0, 0.3818], ["N", 0.1667, 0.1667, 0.3818], ["N", 0.3333, 0.5, 0.3818], ["N", 0.5, 0.8333, 0.3818], ["N", 0.5, 0.3333, 0.3818], ["N", 0.6667, 0.6667, 0.3818], ["N", 0.8333, 1.0, 0.3818], ["N", 0.6667, 0.1667, 0.3818], ["N", 0.8333, 0.5, 0.3818], ["N", 0.0, 0.8333, 0.3818], ["N", 1.0, 0.3333, 0.3818], ["H", 0.3333, 1.0, 0.3589], ["H", 0.1667, 0.1667, 0.3589], ["H", 0.3333, 0.5, 0.3589], ["H", 0.5, 0.8333, 0.3589], ["H", 0.6667, 0.6667, 0.3589], ["H", 0.6667, 0.1667, 0.3589], ["H", 0.8333, 0.5, 0.3589], ["H", 0.0, 0.8333, 0.3589], ["H", 1.0, 0.3333, 0.3589], ["Ga", 0.9946, 0.4971, 0.0005], ["Ga", 0.1649, 0.8363, 0.9996], ["Ga", 0.0015, 0.0053, 0.0015], ["Ga", 0.1691, 0.3414, 0.0007], ["Ga", 0.3307, 0.6717, 0.0031], ["Ga", 0.339, 0.1736, 0.9998], ["Ga", 0.5044, 0.5037, 0.0001], ["Ga", 0.6621, 0.8305, 0.0015], ["Ga", 0.4987, 0.9988, 0.0006], ["Ga", 0.667, 0.334, 0.0008], ["Ga", 0.834, 0.6718, 0.9983], ["Ga", 0.8324, 0.1618, 0.0009], ["N", 0.1591, 0.6665, 0.0146], ["N", 0.3326, 0.0024, 0.0142], ["N", 0.1706, 0.1739, 0.014], ["N", 0.3363, 0.505, 0.0143], ["N", 0.4986, 0.8348, 0.0159], ["N", 0.5031, 0.336, 0.0153], ["N", 0.6692, 0.669, 0.0148], ["N", 0.8314, 0.9976, 0.015], ["N", 0.6668, 0.1661, 0.0141], ["N", 0.8321, 0.5032, 0.0137], ["N", 0.0006, 0.838, 0.0143], ["N", 0.9984, 0.3316, 0.0145], ["Ga", 0.165, 0.6669, 0.0585], ["Ga", 0.333, 0.0003, 0.058], ["Ga", 0.1677, 0.1677, 0.0581], ["Ga", 0.3342, 0.5002, 0.0584], ["Ga", 0.5003, 0.834, 0.0591], ["Ga", 0.5004, 0.3335, 0.0585], ["Ga", 0.6676, 0.6669, 0.0582], ["Ga", 0.8332, 0.9997, 0.0587], ["Ga", 0.6667, 0.1666, 0.0582], ["Ga", 0.8332, 0.5009, 0.0579], ["Ga", 0.9999, 0.8335, 0.058], ["Ga", 0.9998, 0.333, 0.0584], ["N", 0.0, 0.5, 0.0726], ["N", 0.1667, 0.8333, 0.0726], ["N", 0.0, 0.0, 0.0726], ["N", 0.1667, 0.3333, 0.0726], ["N", 0.3333, 0.6667, 0.0726], ["N", 0.3333, 0.1667, 0.0726], ["N", 0.5, 0.5, 0.0726], ["N", 0.6667, 0.8333, 0.0726], ["N", 0.5, 0.0, 0.0726], ["N", 0.6667, 0.3333, 0.0726], ["N", 0.8333, 0.6667, 0.0726], ["N", 0.8333, 0.1667, 0.0726], ["Ga", 0.0, 0.5, 0.1165], ["Ga", 0.1667, 0.8333, 0.1165], ["Ga", 0.0, 0.0, 0.1165], ["Ga", 0.1667, 0.3333, 0.1165], ["Ga", 0.3333, 0.6667, 0.1165], ["Ga", 0.3333, 0.1667, 0.1165], ["Ga", 0.5, 0.5, 0.1165], ["Ga", 0.6667, 0.8333, 0.1165], ["Ga", 0.5, 0.0, 0.1165], ["Ga", 0.6667, 0.3333, 0.1165], ["Ga", 0.8333, 0.6667, 0.1165], ["Ga", 0.8333, 0.1667, 0.1165], ["N", 0.1667, 0.6667, 0.1308], ["N", 0.3333, 1.0, 0.1308], ["N", 0.1667, 0.1667, 0.1308], ["N", 0.3333, 0.5, 0.1308], ["N", 0.5, 0.8333, 0.1308], ["N", 0.5, 0.3333, 0.1308], ["N", 0.6667, 0.6667, 0.1308], ["N", 0.8333, 1.0, 0.1308], ["N", 0.6667, 0.1667, 0.1308], ["N", 0.8333, 0.5, 0.1308], ["N", 0.0, 0.8333, 0.1308], ["N", 1.0, 0.3333, 0.1308], ["Ga", 0.1667, 0.6667, 0.1747], ["Ga", 0.3333, 1.0, 0.1747], ["Ga", 0.1667, 0.1667, 0.1747], ["Ga", 0.3333, 0.5, 0.1747], ["Ga", 0.5, 0.8333, 0.1747], ["Ga", 0.5, 0.3333, 0.1747], ["Ga", 0.6667, 0.6667, 0.1747], ["Ga", 0.8333, 1.0, 0.1747], ["Ga", 0.6667, 0.1667, 0.1747], ["Ga", 0.8333, 0.5, 0.1747], ["Ga", 0.0, 0.8333, 0.1747], ["Ga", 1.0, 0.3333, 0.1747], ["N", 0.0, 0.5, 0.189], ["N", 0.1667, 0.8333, 0.189], ["N", 0.0, 0.0, 0.189], ["N", 0.1667, 0.3333, 0.189], ["N", 0.3333, 0.6667, 0.189], ["N", 0.3333, 0.1667, 0.189], ["N", 0.5, 0.5, 0.189], ["N", 0.6667, 0.8333, 0.189], ["N", 0.5, 0.0, 0.189], ["N", 0.6667, 0.3333, 0.189], ["N", 0.8333, 0.6667, 0.189], ["N", 0.8333, 0.1667, 0.189], ["Ga", 0.0, 0.5, 0.2329], ["Ga", 0.1667, 0.8333, 0.2329], ["Ga", 0.0, 0.0, 0.2329], ["Ga", 0.1667, 0.3333, 0.2329], ["Ga", 0.3333, 0.6667, 0.2329], ["Ga", 0.3333, 0.1667, 0.2329], ["Ga", 0.5, 0.5, 0.2329], ["Ga", 0.6667, 0.8333, 0.2329], ["Ga", 0.5, 0.0, 0.2329], ["Ga", 0.6667, 0.3333, 0.2329], ["Ga", 0.8333, 0.6667, 0.2329], ["Ga", 0.8333, 0.1667, 0.2329], ["N", 0.1667, 0.6667, 0.2473], ["N", 0.3333, 1.0, 0.2473], ["N", 0.1667, 0.1667, 0.2473], ["N", 0.3333, 0.5, 0.2473], ["N", 0.5, 0.8333, 0.2473], ["N", 0.5, 0.3333, 0.2473], ["N", 0.6667, 0.6667, 0.2473], ["N", 0.8333, 1.0, 0.2473], ["N", 0.6667, 0.1667, 0.2473], ["N", 0.8333, 0.5, 0.2473], ["N", 0.0, 0.8333, 0.2473], ["N", 1.0, 0.3333, 0.2473], ["H", 0.3333, 1.0, 0.2701], ["H", 0.1667, 0.1667, 0.2701], ["H", 0.3333, 0.5, 0.2701], ["H", 0.5, 0.8333, 0.2701], ["H", 0.6667, 0.6667, 0.2701], ["H", 0.6667, 0.1667, 0.2701], ["H", 0.8333, 0.5, 0.2701], ["H", 0.0, 0.8333, 0.2701], ["H", 1.0, 0.3333, 0.2701], ["O", 0.524, 0.7535, 0.8072], ["O", 0.1279, 0.2144, 0.897], ["O", 0.7257, 0.824, 0.8508], ["Hf", 0.406, 0.829, 0.8237], ["O", 0.0447, 0.7163, 0.8235], ["Hf", 0.1259, 0.7242, 0.864], ["O", 0.0366, 0.6422, 0.9102], ["O", 0.4032, 0.3705, 0.9008], ["Ga", 0.4753, 0.0501, 0.8733], ["O", 0.8903, 0.1169, 0.7243], ["O", 0.6778, 0.3242, 0.9584], ["O", 0.1092, 0.438, 0.895], ["Ga", 0.8052, 0.9749, 0.94], ["O", 0.8382, 0.3164, 0.9023], ["Ga", 0.849, 0.9898, 0.691], ["O", 0.7362, 0.4052, 0.7789], ["Ga", 0.1503, 0.2144, 0.8217], ["O", 0.6476, 0.8386, 0.9605], ["Hf", 0.0303, 0.0177, 0.8791], ["O", 0.1503, 0.0643, 0.7214], ["Hf", 0.3193, 0.491, 0.7045], ["O", 0.311, 0.2361, 0.842], ["N", 0.3661, 0.6172, 0.9099], ["O", 0.6992, 0.5456, 0.7229], ["O", 0.7928, 0.6262, 0.6664], ["O", 0.9846, 0.4585, 0.9589], ["O", 0.2762, 0.6814, 0.8506], ["Hf", 0.3943, 0.9912, 0.7558], ["O", 0.2172, 0.8549, 0.7283], ["O", 0.6605, 0.9473, 0.9112], ["N", 0.4782, 0.183, 0.7333], ["O", 0.1805, 0.8386, 0.67], ["O", 0.978, 0.6765, 0.7102], ["O", 0.884, 0.1006, 0.8673], ["Hf", 0.5772, 0.3903, 0.7553], ["Ga", 0.8591, 0.4962, 0.8942], ["Hf", 0.958, 0.3121, 0.8648], ["O", 0.8218, 0.7773, 0.8044], ["O", 0.5362, 0.5041, 0.9604], ["O", 0.9205, 0.4278, 0.7244], ["Ga", 0.688, 0.1233, 0.8165], ["O", 0.8649, 0.7, 0.958], ["Hf", 0.3843, 0.1377, 0.8165], ["O", 0.8884, 0.9093, 0.9119], ["O", 0.7037, 0.514, 0.8335], ["O", 0.5058, 0.656, 0.7191], ["Hf", 0.0724, 0.6287, 0.7432], ["Hf", 0.9842, 0.3116, 0.6983], ["O", 0.0023, 0.0441, 0.9603], ["Ga", 0.4819, 0.1722, 0.6907], ["Hf", 0.8243, 0.4924, 0.6933], ["Hf", 0.6233, 0.644, 0.8203], ["O", 0.137, 0.3521, 0.8438], ["N", 0.6862, 0.4728, 0.8992], ["Ga", 0.8474, 0.9473, 0.8216], ["Ga", 0.821, 0.3, 0.9431], ["O", 0.0299, 0.8301, 0.8789], ["N", 0.1144, 0.2331, 0.7804], ["Hf", 0.4717, 0.8074, 0.931], ["Hf", 0.2598, 0.1978, 0.7519], ["O", 0.0423, 0.4999, 0.7812], ["Hf", 0.3354, 0.8161, 0.6949], ["Hf", 0.5496, 0.3911, 0.8645], ["O", 0.4776, 0.0029, 0.673], ["Hf", 0.4712, 0.7351, 0.7595], ["Hf", 0.1779, 0.1899, 0.9385], ["Hf", 0.1755, 0.5278, 0.935], ["N", 0.2462, 0.0188, 0.7818], ["O", 0.8081, 0.062, 0.798], ["O", 0.9938, 0.9798, 0.6692], ["O", 0.3116, 0.6876, 0.9622], ["O", 0.8477, 0.8274, 0.7125], ["O", 0.6899, 0.8446, 0.6701], ["O", 0.8236, 0.1461, 0.9582], ["O", 0.6829, 0.8397, 0.7577], ["O", 0.9586, 0.5145, 0.858], ["O", 0.3718, 0.8901, 0.9038], ["Ga", 0.6973, 0.9503, 0.8721], ["O", 0.3118, 0.9471, 0.8446], ["O", 0.5457, 0.2202, 0.8469], ["O", 0.1683, 0.0176, 0.9149], ["O", 0.9605, 0.6948, 0.7701], ["O", 0.8592, 0.1487, 0.6699], ["O", 0.162, 0.3647, 0.6723], ["O", 0.9543, 0.4491, 0.6682], ["O", 0.4816, 0.1659, 0.905], ["O", 0.9637, 0.9429, 0.766], ["O", 0.1662, 0.8591, 0.9576], ["O", 0.523, 0.0716, 0.7948], ["Hf", 0.0666, 0.8887, 0.6996], ["O", 0.4742, 0.9751, 0.9593], ["Hf", 0.0534, 0.8766, 0.7982], ["Hf", 0.3022, 0.4587, 0.8792], ["N", 0.3526, 0.194, 0.9571], ["O", 0.2384, 0.6287, 0.722], ["O", 0.426, 0.2915, 0.7859], ["O", 0.3336, 0.5423, 0.771], ["O", 0.8334, 0.3, 0.8272], ["Hf", 0.5414, 0.372, 0.9334], ["Ga", 0.1517, 0.4166, 0.7711], ["Ga", 0.9299, 0.0915, 0.7637], ["O", 0.4817, 0.5122, 0.6704], ["O", 0.4729, 0.5242, 0.851], ["O", 0.3366, 0.8016, 0.7811], ["O", 0.3856, 0.3749, 0.7295], ["N", 0.0383, 0.0166, 0.8312], ["N", 0.5839, 0.9932, 0.849], ["Hf", 0.3475, 0.0213, 0.9349], ["O", 0.1364, 0.3645, 0.7288], ["O", 0.4732, 0.8911, 0.7302], ["Hf", 0.7895, 0.7445, 0.7565], ["O", 0.3383, 0.1661, 0.6704], ["Hf", 0.0038, 0.8037, 0.9278], ["Hf", 0.652, 0.6643, 0.6909], ["Hf", 0.8813, 0.5001, 0.8097], ["O", 0.6535, 0.3195, 0.6732], ["O", 0.6129, 0.5779, 0.7768], ["O", 0.1819, 0.3655, 0.9571], ["O", 0.3426, 0.6685, 0.6702]]}, "structure_after_r2scan": {"lattice_angstrom": [[9.567, 5.524, 0.0], [-9.567, 5.524, 0.0], [0.0, 0.0, 44.603]], "sites_fractional": [["Ga", 0.9969, 0.495, 0.6277], ["Ga", 0.1686, 0.834, 0.6282], ["Ga", 0.0013, 0.0001, 0.6278], ["Ga", 0.1661, 0.3361, 0.6305], ["Ga", 0.3344, 0.6654, 0.6288], ["Ga", 0.3328, 0.1664, 0.6302], ["Ga", 0.4951, 0.4977, 0.6288], ["Ga", 0.668, 0.8376, 0.6279], ["Ga", 0.4976, 0.0024, 0.6306], ["Ga", 0.6646, 0.3323, 0.6301], ["Ga", 0.8296, 0.664, 0.6258], ["Ga", 0.8355, 0.1651, 0.6288], ["N", 0.1651, 0.6641, 0.6151], ["N", 0.3333, 0.0008, 0.614], ["N", 0.1674, 0.17, 0.6156], ["N", 0.3308, 0.4988, 0.6143], ["N", 0.5002, 0.8369, 0.6153], ["N", 0.5007, 0.3345, 0.615], ["N", 0.6623, 0.6672, 0.6142], ["N", 0.8349, 0.0, 0.6137], ["N", 0.6673, 0.1664, 0.6161], ["N", 0.8305, 0.4963, 0.6139], ["N", 1.0, 0.8314, 0.6143], ["N", 0.0002, 0.331, 0.6141], ["Ga", 0.1665, 0.6663, 0.5711], ["Ga", 0.3339, 0.0007, 0.5709], ["Ga", 0.1675, 0.1681, 0.5715], ["Ga", 0.3326, 0.4994, 0.5709], ["Ga", 0.4999, 0.8344, 0.5713], ["Ga", 0.5002, 0.3334, 0.5713], ["Ga", 0.6653, 0.6666, 0.5706], ["Ga", 0.8336, 0.0002, 0.5704], ["Ga", 0.6665, 0.1665, 0.5716], ["Ga", 0.8325, 0.4986, 0.5705], ["Ga", 0.0006, 0.8334, 0.5706], ["Ga", 0.0005, 0.3327, 0.5708], ["N", 0.0, 0.5, 0.5565], ["N", 0.1667, 0.8333, 0.5565], ["N", 0.0, 0.0, 0.5565], ["N", 0.1667, 0.3333, 0.5565], ["N", 0.3333, 0.6667, 0.5565], ["N", 0.3333, 0.1667, 0.5565], ["N", 0.5, 0.5, 0.5565], ["N", 0.6667, 0.8333, 0.5565], ["N", 0.5, 0.0, 0.5565], ["N", 0.6667, 0.3333, 0.5565], ["N", 0.8333, 0.6667, 0.5565], ["N", 0.8333, 0.1667, 0.5565], ["Ga", 0.0, 0.5, 0.5126], ["Ga", 0.1667, 0.8333, 0.5126], ["Ga", 0.0, 0.0, 0.5126], ["Ga", 0.1667, 0.3333, 0.5126], ["Ga", 0.3333, 0.6667, 0.5126], ["Ga", 0.3333, 0.1667, 0.5126], ["Ga", 0.5, 0.5, 0.5126], ["Ga", 0.6667, 0.8333, 0.5126], ["Ga", 0.5, 0.0, 0.5126], ["Ga", 0.6667, 0.3333, 0.5126], ["Ga", 0.8333, 0.6667, 0.5126], ["Ga", 0.8333, 0.1667, 0.5126], ["N", 0.1667, 0.6667, 0.4982], ["N", 0.3333, 1.0, 0.4982], ["N", 0.1667, 0.1667, 0.4982], ["N", 0.3333, 0.5, 0.4982], ["N", 0.5, 0.8333, 0.4982], ["N", 0.5, 0.3333, 0.4982], ["N", 0.6667, 0.6667, 0.4982], ["N", 0.8333, 1.0, 0.4982], ["N", 0.6667, 0.1667, 0.4982], ["N", 0.8333, 0.5, 0.4982], ["N", 0.0, 0.8333, 0.4982], ["N", 1.0, 0.3333, 0.4982], ["Ga", 0.1667, 0.6667, 0.4544], ["Ga", 0.3333, 1.0, 0.4544], ["Ga", 0.1667, 0.1667, 0.4544], ["Ga", 0.3333, 0.5, 0.4544], ["Ga", 0.5, 0.8333, 0.4544], ["Ga", 0.5, 0.3333, 0.4544], ["Ga", 0.6667, 0.6667, 0.4544], ["Ga", 0.8333, 1.0, 0.4544], ["Ga", 0.6667, 0.1667, 0.4544], ["Ga", 0.8333, 0.5, 0.4544], ["Ga", 0.0, 0.8333, 0.4544], ["Ga", 1.0, 0.3333, 0.4544], ["N", 0.0, 0.5, 0.44], ["N", 0.1667, 0.8333, 0.44], ["N", 0.0, 0.0, 0.44], ["N", 0.1667, 0.3333, 0.44], ["N", 0.3333, 0.6667, 0.44], ["N", 0.3333, 0.1667, 0.44], ["N", 0.5, 0.5, 0.44], ["N", 0.6667, 0.8333, 0.44], ["N", 0.5, 0.0, 0.44], ["N", 0.6667, 0.3333, 0.44], ["N", 0.8333, 0.6667, 0.44], ["N", 0.8333, 0.1667, 0.44], ["Ga", 0.0, 0.5, 0.3961], ["Ga", 0.1667, 0.8333, 0.3961], ["Ga", 0.0, 0.0, 0.3961], ["Ga", 0.1667, 0.3333, 0.3961], ["Ga", 0.3333, 0.6667, 0.3961], ["Ga", 0.3333, 0.1667, 0.3961], ["Ga", 0.5, 0.5, 0.3961], ["Ga", 0.6667, 0.8333, 0.3961], ["Ga", 0.5, 0.0, 0.3961], ["Ga", 0.6667, 0.3333, 0.3961], ["Ga", 0.8333, 0.6667, 0.3961], ["Ga", 0.8333, 0.1667, 0.3961], ["N", 0.1667, 0.6667, 0.3818], ["N", 0.3333, 1.0, 0.3818], ["N", 0.1667, 0.1667, 0.3818], ["N", 0.3333, 0.5, 0.3818], ["N", 0.5, 0.8333, 0.3818], ["N", 0.5, 0.3333, 0.3818], ["N", 0.6667, 0.6667, 0.3818], ["N", 0.8333, 1.0, 0.3818], ["N", 0.6667, 0.1667, 0.3818], ["N", 0.8333, 0.5, 0.3818], ["N", 0.0, 0.8333, 0.3818], ["N", 1.0, 0.3333, 0.3818], ["H", 0.3333, 1.0, 0.3589], ["H", 0.1667, 0.1667, 0.3589], ["H", 0.3333, 0.5, 0.3589], ["H", 0.5, 0.8333, 0.3589], ["H", 0.6667, 0.6667, 0.3589], ["H", 0.6667, 0.1667, 0.3589], ["H", 0.8333, 0.5, 0.3589], ["H", 0.0, 0.8333, 0.3589], ["H", 1.0, 0.3333, 0.3589], ["Ga", 0.9952, 0.4957, 0.9999], ["Ga", 0.1656, 0.8349, 0.9995], ["Ga", 0.0019, 0.0029, 0.0015], ["Ga", 0.1694, 0.3398, 0.0002], ["Ga", 0.3318, 0.6699, 0.0023], ["Ga", 0.3401, 0.1721, 0.9996], ["Ga", 0.5053, 0.5017, 0.9999], ["Ga", 0.6626, 0.8288, 0.0011], ["Ga", 0.4993, 0.9969, 0.0002], ["Ga", 0.668, 0.3323, 0.0006], ["Ga", 0.8348, 0.6704, 0.998], ["Ga", 0.8332, 0.1601, 0.0005], ["N", 0.1604, 0.6651, 0.0142], ["N", 0.3336, 0.0009, 0.0142], ["N", 0.1711, 0.1726, 0.0139], ["N", 0.3369, 0.5033, 0.0141], ["N", 0.4992, 0.8329, 0.0157], ["N", 0.5044, 0.3345, 0.0153], ["N", 0.67, 0.6677, 0.0147], ["N", 0.8318, 0.9962, 0.0149], ["N", 0.6678, 0.1643, 0.014], ["N", 0.8331, 0.5019, 0.0136], ["N", 0.0015, 0.8363, 0.0145], ["N", 0.9989, 0.3303, 0.0144], ["Ga", 0.1651, 0.6667, 0.0581], ["Ga", 0.3332, 0.0002, 0.0578], ["Ga", 0.1679, 0.1678, 0.058], ["Ga", 0.3343, 0.5002, 0.0581], ["Ga", 0.5003, 0.8338, 0.0588], ["Ga", 0.5005, 0.3334, 0.0584], ["Ga", 0.6677, 0.6668, 0.058], ["Ga", 0.833, 0.9994, 0.0585], ["Ga", 0.6665, 0.1663, 0.058], ["Ga", 0.8332, 0.5009, 0.0577], ["Ga", 1.0, 0.8332, 0.058], ["Ga", 0.9999, 0.3329, 0.0582], ["N", 0.0, 0.5, 0.0726], ["N", 0.1667, 0.8333, 0.0726], ["N", 0.0, 0.0, 0.0726], ["N", 0.1667, 0.3333, 0.0726], ["N", 0.3333, 0.6667, 0.0726], ["N", 0.3333, 0.1667, 0.0726], ["N", 0.5, 0.5, 0.0726], ["N", 0.6667, 0.8333, 0.0726], ["N", 0.5, 0.0, 0.0726], ["N", 0.6667, 0.3333, 0.0726], ["N", 0.8333, 0.6667, 0.0726], ["N", 0.8333, 0.1667, 0.0726], ["Ga", 0.0, 0.5, 0.1165], ["Ga", 0.1667, 0.8333, 0.1165], ["Ga", 0.0, 0.0, 0.1165], ["Ga", 0.1667, 0.3333, 0.1165], ["Ga", 0.3333, 0.6667, 0.1165], ["Ga", 0.3333, 0.1667, 0.1165], ["Ga", 0.5, 0.5, 0.1165], ["Ga", 0.6667, 0.8333, 0.1165], ["Ga", 0.5, 0.0, 0.1165], ["Ga", 0.6667, 0.3333, 0.1165], ["Ga", 0.8333, 0.6667, 0.1165], ["Ga", 0.8333, 0.1667, 0.1165], ["N", 0.1667, 0.6667, 0.1308], ["N", 0.3333, 1.0, 0.1308], ["N", 0.1667, 0.1667, 0.1308], ["N", 0.3333, 0.5, 0.1308], ["N", 0.5, 0.8333, 0.1308], ["N", 0.5, 0.3333, 0.1308], ["N", 0.6667, 0.6667, 0.1308], ["N", 0.8333, 1.0, 0.1308], ["N", 0.6667, 0.1667, 0.1308], ["N", 0.8333, 0.5, 0.1308], ["N", 0.0, 0.8333, 0.1308], ["N", 1.0, 0.3333, 0.1308], ["Ga", 0.1667, 0.6667, 0.1747], ["Ga", 0.3333, 1.0, 0.1747], ["Ga", 0.1667, 0.1667, 0.1747], ["Ga", 0.3333, 0.5, 0.1747], ["Ga", 0.5, 0.8333, 0.1747], ["Ga", 0.5, 0.3333, 0.1747], ["Ga", 0.6667, 0.6667, 0.1747], ["Ga", 0.8333, 1.0, 0.1747], ["Ga", 0.6667, 0.1667, 0.1747], ["Ga", 0.8333, 0.5, 0.1747], ["Ga", 0.0, 0.8333, 0.1747], ["Ga", 1.0, 0.3333, 0.1747], ["N", 0.0, 0.5, 0.189], ["N", 0.1667, 0.8333, 0.189], ["N", 0.0, 0.0, 0.189], ["N", 0.1667, 0.3333, 0.189], ["N", 0.3333, 0.6667, 0.189], ["N", 0.3333, 0.1667, 0.189], ["N", 0.5, 0.5, 0.189], ["N", 0.6667, 0.8333, 0.189], ["N", 0.5, 0.0, 0.189], ["N", 0.6667, 0.3333, 0.189], ["N", 0.8333, 0.6667, 0.189], ["N", 0.8333, 0.1667, 0.189], ["Ga", 0.0, 0.5, 0.2329], ["Ga", 0.1667, 0.8333, 0.2329], ["Ga", 0.0, 0.0, 0.2329], ["Ga", 0.1667, 0.3333, 0.2329], ["Ga", 0.3333, 0.6667, 0.2329], ["Ga", 0.3333, 0.1667, 0.2329], ["Ga", 0.5, 0.5, 0.2329], ["Ga", 0.6667, 0.8333, 0.2329], ["Ga", 0.5, 0.0, 0.2329], ["Ga", 0.6667, 0.3333, 0.2329], ["Ga", 0.8333, 0.6667, 0.2329], ["Ga", 0.8333, 0.1667, 0.2329], ["N", 0.1667, 0.6667, 0.2473], ["N", 0.3333, 1.0, 0.2473], ["N", 0.1667, 0.1667, 0.2473], ["N", 0.3333, 0.5, 0.2473], ["N", 0.5, 0.8333, 0.2473], ["N", 0.5, 0.3333, 0.2473], ["N", 0.6667, 0.6667, 0.2473], ["N", 0.8333, 1.0, 0.2473], ["N", 0.6667, 0.1667, 0.2473], ["N", 0.8333, 0.5, 0.2473], ["N", 0.0, 0.8333, 0.2473], ["N", 1.0, 0.3333, 0.2473], ["H", 0.3333, 1.0, 0.2701], ["H", 0.1667, 0.1667, 0.2701], ["H", 0.3333, 0.5, 0.2701], ["H", 0.5, 0.8333, 0.2701], ["H", 0.6667, 0.6667, 0.2701], ["H", 0.6667, 0.1667, 0.2701], ["H", 0.8333, 0.5, 0.2701], ["H", 0.0, 0.8333, 0.2701], ["H", 1.0, 0.3333, 0.2701], ["O", 0.5273, 0.7593, 0.8067], ["O", 0.143, 0.218, 0.8967], ["O", 0.7274, 0.8281, 0.8503], ["Hf", 0.4101, 0.8364, 0.8228], ["O", 0.0479, 0.7204, 0.8233], ["Hf", 0.1312, 0.7284, 0.8638], ["O", 0.0462, 0.6444, 0.9105], ["O", 0.416, 0.3714, 0.8999], ["Ga", 0.4789, 0.0544, 0.8729], ["O", 0.8937, 0.1213, 0.7239], ["O", 0.6788, 0.3194, 0.9586], ["O", 0.1106, 0.4315, 0.8948], ["Ga", 0.804, 0.9707, 0.9393], ["O", 0.8405, 0.3153, 0.9021], ["Ga", 0.852, 0.9933, 0.691], ["O", 0.7403, 0.4136, 0.7784], ["Ga", 0.148, 0.2155, 0.8209], ["O", 0.6486, 0.8337, 0.9601], ["Hf", 0.0361, 0.0201, 0.8786], ["O", 0.1521, 0.0701, 0.7212], ["Hf", 0.3214, 0.4944, 0.7046], ["O", 0.3074, 0.2381, 0.8416], ["N", 0.3652, 0.609, 0.9092], ["O", 0.7023, 0.5507, 0.7227], ["O", 0.7951, 0.6296, 0.6663], ["O", 0.984, 0.455, 0.9586], ["O", 0.2794, 0.6884, 0.8489], ["Hf", 0.3984, 0.9974, 0.7555], ["O", 0.2221, 0.8625, 0.7278], ["O", 0.66, 0.9425, 0.9106], ["N", 0.4834, 0.1886, 0.733], ["O", 0.1831, 0.8426, 0.6696], ["O", 0.9825, 0.6816, 0.7097], ["O", 0.8899, 0.1053, 0.8681], ["Hf", 0.579, 0.3957, 0.7551], ["Ga", 0.8684, 0.4992, 0.895], ["Hf", 0.96, 0.3152, 0.8642], ["O", 0.8243, 0.7791, 0.804], ["O", 0.5367, 0.4984, 0.9604], ["O", 0.9237, 0.433, 0.7243], ["Ga", 0.6912, 0.1287, 0.8161], ["O", 0.8679, 0.6987, 0.9579], ["Hf", 0.3873, 0.146, 0.8166], ["O", 0.8933, 0.9135, 0.9115], ["O", 0.7122, 0.5216, 0.8329], ["O", 0.5074, 0.6604, 0.7186], ["Hf", 0.0772, 0.6348, 0.743], ["Hf", 0.9857, 0.3158, 0.6983], ["O", 0.0042, 0.0372, 0.9603], ["Ga", 0.4858, 0.1777, 0.6906], ["Hf", 0.8273, 0.4974, 0.6937], ["Hf", 0.625, 0.6494, 0.82], ["O", 0.1372, 0.3538, 0.8429], ["N", 0.6963, 0.4776, 0.8998], ["Ga", 0.8492, 0.9486, 0.8208], ["Ga", 0.8214, 0.2959, 0.9427], ["O", 0.0302, 0.8296, 0.8789], ["N", 0.1147, 0.2364, 0.7798], ["Hf", 0.4707, 0.8001, 0.9297], ["Hf", 0.26, 0.2024, 0.7519], ["O", 0.0455, 0.5054, 0.7807], ["Hf", 0.3392, 0.8218, 0.6947], ["Hf", 0.5643, 0.403, 0.8644], ["O", 0.4808, 0.0071, 0.6725], ["Hf", 0.4752, 0.7402, 0.7591], ["Hf", 0.179, 0.1846, 0.9388], ["Hf", 0.1748, 0.5245, 0.934], ["N", 0.2503, 0.0266, 0.7815], ["O", 0.8102, 0.066, 0.798], ["O", 0.9967, 0.9831, 0.6688], ["O", 0.3139, 0.6821, 0.9615], ["O", 0.851, 0.8322, 0.7122], ["O", 0.693, 0.8477, 0.6697], ["O", 0.8253, 0.1425, 0.9579], ["O", 0.6875, 0.845, 0.7571], ["O", 0.9644, 0.5181, 0.8581], ["O", 0.3705, 0.8854, 0.9033], ["Ga", 0.7026, 0.9569, 0.8715], ["O", 0.3149, 0.9532, 0.8445], ["O", 0.5482, 0.2266, 0.8471], ["O", 0.1717, 0.0148, 0.9148], ["O", 0.9665, 0.7034, 0.7692], ["O", 0.8623, 0.1521, 0.6696], ["O", 0.1638, 0.3693, 0.672], ["O", 0.9557, 0.4534, 0.668], ["O", 0.4885, 0.1636, 0.9059], ["O", 0.9664, 0.9481, 0.7663], ["O", 0.1673, 0.8579, 0.9578], ["O", 0.5252, 0.076, 0.7947], ["Hf", 0.0712, 0.8943, 0.6996], ["O", 0.4746, 0.9707, 0.9593], ["Hf", 0.0584, 0.8809, 0.798], ["Hf", 0.3024, 0.4466, 0.8789], ["N", 0.3542, 0.1906, 0.957], ["O", 0.2417, 0.6347, 0.7216], ["O", 0.4288, 0.2979, 0.7858], ["O", 0.3365, 0.5467, 0.77], ["O", 0.8352, 0.3056, 0.8266], ["Hf", 0.546, 0.3693, 0.9331], ["Ga", 0.1541, 0.4212, 0.7711], ["Ga", 0.9298, 0.0943, 0.7634], ["O", 0.4846, 0.517, 0.6701], ["O", 0.4774, 0.526, 0.8507], ["O", 0.339, 0.8062, 0.7804], ["O", 0.3884, 0.3785, 0.729], ["N", 0.0389, 0.0189, 0.8309], ["N", 0.5885, 1.0, 0.8487], ["Hf", 0.3499, 0.017, 0.9348], ["O", 0.1381, 0.3692, 0.7286], ["O", 0.4765, 0.8962, 0.7299], ["Hf", 0.7932, 0.7486, 0.7564], ["O", 0.3399, 0.1676, 0.6703], ["Hf", 0.0061, 0.8045, 0.9276], ["Hf", 0.6541, 0.668, 0.6909], ["Hf", 0.8841, 0.5055, 0.8096], ["O", 0.6565, 0.3249, 0.6729], ["O", 0.6142, 0.5837, 0.7766], ["O", 0.1799, 0.3597, 0.957], ["O", 0.346, 0.6748, 0.6698]]}, "definitions": "The barrier for holes is the channel's valence edge less the insulator's, and that for electrons is the insulator's conduction edge less the channel's. By our own rule, the glass's valence edge passes over one filled level for every 20 anions, which in oxides usually puts it 0.2 to 0.7 eV under the highest, and with nitrogen can put it further. Its conduction edge passes over up to as many empty levels that are spread over fewer than ten atoms.", "run_times": ["r²SCAN and HSE06 on the channel's crystal (4 atoms): 11 s on 16 vCPUs (Intel Xeon).", "melt, quench and vibrations of the glass with PET-MAD, 6 runs (102 atoms): 1,981 to 2,552 s each on 4 vCPUs (AMD EPYC).", "r²SCAN relaxation of the glass in the DFT code, 6 runs (102 atoms): 230 to 634 s each on 16 vCPUs (AMD EPYC, Intel Xeon).", "levels of the glass in the DFT code, once with HSE06 and twice with dielectric-dependent PBE0, 6 runs (102 atoms): 392 to 996 s each on 16 vCPUs (AMD EPYC, Intel Xeon).", "melt and quench of the insulator on the channel with PET-MAD, 10 runs (287 atoms): 788 to 1,872 s each on 16 vCPUs (AMD EPYC, Intel Xeon).", "r²SCAN relaxation of the stack in the DFT code, 10 runs (377 atoms): 470 to 1,149 s each on 16 vCPUs (AMD EPYC, Intel Xeon)."]}